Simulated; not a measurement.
{"formula": "PtP2O6F2", "space_group": "P-3", "property": "surface energy and band edges", "of": {"face": "(1 0 -1 3)", "termination": "F, with half a plane of O at 1.05 Å, P (out of PtP2) at 1.35 Å, half a plane of O at 1.73 Å, F at 1.99 Å, O at 2.28 Å, half a plane of O at 3.04 Å, PtP (out of PtP2) at 3.37 Å, half a plane of O at 3.72 Å, F at 3.97 Å, O at 4.26 Å, O at 4.51 Å and 2 O at 5.04 Å beneath it as cut"}, "method": {"name": "r²SCAN+rVV10 on a slab, with HSE06 for the band edges that are marked so", "program": "dft", "known_error": "In our tests on ten faces, ionisation energies were on average 0.4 eV off in HSE06 and 0.8 in r²SCAN, and up to 1.1 and 1.7 too low (MgO), and seven faces' affinities 0.3 and 0.4 eV off on average, and up to 0.9 and 1.2; the surface energy is untested."}, "notes": ["The band edges are the crystal's own, and leave out the face's states in the gap.", "Layers, chains or molecules can stay where the learned potential left them, with forces under the limit, so the outer atoms' moves are unsure.", "The cut isn't flat, but goes round some atoms.", "The cut breaks 2.9 Pt–O (1.99 Å) bonds per nm², for the two new faces together.", "The slab is bare and stoichiometric. A learned potential (PET-OMat) chose its cut and starting positions, from which r²SCAN+rVV10 relaxed it, with its middle held. A reconstruction may have been missed.", "The values leave out spin–orbit coupling.", "The remaining notes are on the crystal's structure and ground state.", "In our tests on compounds of Rh, Ir, Pd, Pt or Au with oxygen or a halogen, the gap in r²SCAN+rVV10 was typically 30 to 50% narrower than HSE06's, which may itself be too wide."], "caution": "Some of these results are doubtful; see the notes after them.", "values": {"surface_energy_J_per_m2": 0.37, "ionisation_energy_eV": 7.82, "electron_affinity_eV": 4.86, "ionisation_energy_hse06_eV": 8.87, "electron_affinity_hse06_eV": 4.44, "gap_at_face_eV": 2.66, "empty_surface_states_below_conduction_bottom_eV": 0.3, "tensile_surface_stress_averaged_over_directions_N_per_m": 0.2, "outer_atoms_move_out_from_slab_middle_A": {"F": -0.79}}, "structure": {"cell": {"a": 4.797, "c": 6.79}, "sites": [["Pt", "1a", 0, 0, 0], ["P", "2d", "1/3", "2/3", 0.2314], ["O", "6g", 0.0373, 0.3489, 0.1751], ["F", "2d", "1/3", "2/3", 0.4581]], "relaxed_in": "r²SCAN+rVV10", "starting_structure": "a calculated one from the Alexandria database", "slab": {"atoms": 99, "thickness_A": 17.9, "surface_cell": {"a": 4.8, "b": 14.39, "gamma": 80.4}}}, "ground_state": {"method": "r²SCAN+rVV10", "program": "dft", "energy_above_hull_meV_per_atom": 0, "magnetic_order": "none"}, "notes_on_the_results": {"notes": ["Relaxing moves F atoms by up to 2.3 Å, so the values are of a face that has rearranged, and may no longer end as it was cut."]}, "run_times": {"this_property": ["The learned potential PET-OMat, first guess at the structure, which DFT may not use (11 atoms): 10 s on 4 vCPUs (AMD EPYC).", "The learned potential PET-OMat, screening and relaxations of candidate slabs, 3 runs (at most 128 atoms): from 2.1 min (1 face) to 7.1 min (14 faces) on 16 vCPUs (AMD EPYC), summing to 13 min.", "r²SCAN+rVV10 relaxation in a fixed cell, 6 runs (cell with vacuum): from 6 s (22 atoms, 16 k-points, 5 steps) to 1.8 min (99 atoms, 8 k-points, 6 steps) on 16 vCPUs, summing to 6.8 min.", "r²SCAN+rVV10 single point, 5 runs: from 8 s (11 atoms, 100 k-points) to 16 s (11 atoms, 130 k-points) on 4 vCPUs, summing to 64 s.", "r²SCAN+rVV10 single point, 7 runs (cell with vacuum): from 9 s (33 atoms, 25 k-points) to 2.1 min (99 atoms, 10 k-points) on 16 vCPUs (Intel Xeon), summing to 5.4 min.", "r²SCAN+rVV10 single point with band energies, 3 runs (cell with vacuum): from 17 s (33 atoms, 25 k-points, bands at 14 k-points) to 2.0 min (99 atoms, 10 k-points, bands at 22 k-points) on 16 vCPUs (Intel Xeon), summing to 3.9 min.", "r²SCAN+rVV10 single point with band energies, 2 runs (11 atoms, bands at 1 k-point): 8 s (48 k-points) and 9 s (81 k-points) on 4 vCPUs (Intel Xeon).", "HSE06 single point with band energies (11 atoms, 81 k-points, bands at 5 k-points): 23 s on 16 vCPUs (AMD EPYC).", "HSE06 single point, 3 runs (cell with vacuum): from 19 s (22 atoms, 9 k-points) to 1.8 min (66 atoms, 3 k-points) on 16 vCPUs (Intel Xeon), summing to 3.9 min.", "Together these used 8.9 vCPU-hours.", "These runs were for 3 cuts of its faces together."]}}